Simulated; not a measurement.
{"formula": "C12H8O3S", "space_group": "P-1", "property": "effective masses", "method": {"name": "r²SCAN+rVV10 without spin–orbit coupling or phonons, as the bare bands' conductivity masses, averaged over each edge's carriers at 300 K", "program": "The DFT code and BoltzTraP2 26.3.1"}, "notes": ["A carrier's mass is the harmonic mean over directions.", "The distance to the next band is the least at one k-point, among the states within 0.1 eV of the edge.", "Coordinates of k are in the reciprocal axes of the conventional cell.", "The remaining notes are on the crystal's structure and ground state.", "In a crystal of molecules, the gap in r²SCAN+rVV10 was typically 35 to 45% narrower than by G₀W₀ in our tests."], "caution": "Some of these results are doubtful; see the notes after them.", "values": {"electron_mass_mₑ": 2.7, "electron_masses_by_direction_mₑ": {"at 14° from [110]": 1.8, "at 18° from [1−1−1]": 2.4, "at 9° from [1−11]": 9.0}, "electron_density_of_states_mass_mₑ": 3.2, "effective_density_of_conduction_states_at_300_K_per_cm3": 1.4e+20, "conduction_bottom_at": "zone-boundary point k = (0.5, −0.5, 0)", "distance_to_the_next_conduction_band_eV": 0.39, "hole_mass_mₑ": 8.4, "hole_masses_by_direction_mₑ": {"at 9° from [10−1]": 5.0, "at 9° from the normal to the ac plane": 11, "at 10° from [101]": 15}, "hole_density_of_states_mass_mₑ": 8.9, "effective_density_of_valence_states_at_300_K_per_cm3": 6.6e+20, "valence_top_at": "near k = (0.33, 0.4, −0.23)", "distance_to_the_next_valence_band_eV": 0.0}, "structure": {"cell": {"a": 7.065, "b": 7.848, "c": 8.849, "alpha": 102.29, "beta": 97.36, "gamma": 94.03}, "sites": [["C", "2i", 0.1357, 0.3817, 0.2417], ["C", "2i", 0.1434, 0.2332, 0.305], ["C", "2i", 0.1758, 0.3731, 0.0917], ["C", "2i", 0.1912, 0.0779, 0.2187], ["C", "2i", 0.2241, 0.2164, 0.0034], ["C", "2i", 0.2331, 0.0692, 0.0677], ["C", "2i", 0.299, 0.9931, 0.7459], ["C", "2i", 0.3055, 0.8735, 0.8417], ["C", "2i", 0.3176, 0.9377, 0.5881], ["C", "2i", 0.3359, 0.7005, 0.7812], ["C", "2i", 0.3444, 0.7652, 0.5272], ["C", "2i", 0.3543, 0.647, 0.6252], ["H", "2i", 0.0938, 0.5021, 0.3077], ["H", "2i", 0.1083, 0.2389, 0.4218], ["H", "2i", 0.1714, 0.4878, 0.0418], ["H", "2i", 0.1936, 0.9592, 0.2627], ["H", "2i", 0.3124, 0.0327, 0.5155], ["H", "2i", 0.3448, 0.6104, 0.8584], ["H", "2i", 0.3604, 0.7234, 0.4049], ["H", "2i", 0.3755, 0.5112, 0.58], ["O", "2i", 0.1114, 0.2642, 0.7231], ["O", "2i", 0.2812, 0.9108, 0.9949], ["O", "2i", 0.4558, 0.3171, 0.8233], ["S", "2i", 0.2746, 0.2145, 0.815]], "relaxed_in": "r²SCAN+rVV10", "starting_structure": "a measured one from the Crystallography Open Database"}, "ground_state": {"method": "r²SCAN+rVV10", "program": "dft", "energy_above_hull_meV_per_atom": 269, "magnetic_order": "none"}, "notes_on_the_results": {"on_the_method": {"known_error": "We have no test on crystals of molecules or on bands as narrow as its holes', whose masses depend strongly on the functional, and whose real carriers often hop as small polarons."}}, "run_times": {"this_property": ["r²SCAN+rVV10 single point with band energies, 6 runs (48 atoms, 24 k-points): from 6 s (bands at 1 k-point) to 37 s (bands at 320 k-points) on 16 vCPUs (AMD EPYC), summing to 2.1 min.", "BoltzTraP2, band interpolation and Boltzmann transport (48 atoms, 4 bands, 413 irreducible k-points): 4 s on 4 vCPUs (AMD EPYC).", "Together these used 33 vCPU-minutes."]}}